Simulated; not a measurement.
{"formula": "Sc2Mg3Zn2", "space_group": "Cmmm", "property": "Bader charges", "method": {"name": "r²SCAN, with Bader's analysis of the density", "program": "our DFT code", "known_error": "In our tests on over 100 crystals, our DFT code's and VASP's mean charges of an element differed by 0.01 e in the median, and by about 0.3 e at most, in perchlorates, where our DFT code's match a calculation with all the electrons."}, "notes": ["Sites are numbered by element in the order of the structure's list, and are given only where an element's atoms differ by 0.05 e or more.", "A Bader charge is not an oxidation state: in a salt it's usually smaller, and in an alloy it also counts how the atoms share the space.", "Our own script averages the atoms' charges, and gives any maximum of the density on a bond between two like atoms of a non-metal or metalloid to those atoms.", "Electrons between the atoms, as in an electride, count as an atom's unless the density has a maximum there."], "caution": "The crystal's structure or ground state is in some doubt; see the notes after the results.", "structure": {"cell": {"a": 4.279, "b": 20.43, "c": 3.298}, "sites": [["Sc", "4i", 0, 0.1691, 0], ["Mg", "2a", 0, 0, 0], ["Mg", "4j", 0, 0.4197, 0.5], ["Zn", "4j", 0, 0.2842, 0.5]], "relaxed_in": "r²SCAN", "starting_structure": "a calculated one from the Alexandria database"}, "values": {"mean_charges_e": {"Sc": 1.31, "Mg": 0.15, "Zn": -1.54}, "charges_of_unlike_sites_e": {"Mg1": -0.52, "Mg2": 0.49}, "mean_basin_volumes_Å3": {"Sc": 14.2, "Mg": 21.3, "Zn": 25.9}}, "ground_state": {"method": "r²SCAN", "program": "our DFT code", "energy_above_hull_meV_per_atom": 39, "magnetic_order": "antiferromagnetic", "kind_of_order_is_decided_in_this_method": false}, "notes_on_the_results": {"notes": ["The remaining notes are on the crystal's structure and ground state.", "The magnetic order is undecided, since the lowest states are too close to rank with confidence. DFT often gives a metal weak moments that the real one lacks, so this one's may not be real."]}, "run_times": {"this_property": ["Our DFT code, r²SCAN single point with Bader charges (14 atoms, 312 k-points, spin-polarised): 32 s on 16 vCPUs (AMD EPYC)."]}}